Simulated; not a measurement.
{"formula": "Zn4Si2O7(OH)2", "space_group": "Cm", "property": "effective masses", "method": {"name": "r²SCAN without spin–orbit coupling or phonons, as the bare bands' conductivity masses, averaged over each edge's carriers at 300 K", "program": "The DFT code and BoltzTraP2 26.3.1", "known_error": "We have no test on bands as narrow as its holes', whose masses depend strongly on the functional, and whose real carriers often hop as small polarons, while in our tests the electrons' masses of 12 semiconductors were 8% off HSE06's."}, "notes": ["A carrier's mass is the harmonic mean over directions.", "The distance to the next band is the least at one k-point, among the states within 0.1 eV of the edge.", "Coordinates of k are in the reciprocal axes of the conventional cell.", "The remaining notes are on the crystal's structure and ground state.", "The gap in r²SCAN is typically 20 to 30% too narrow, by our tests."], "structure": {"cell": {"a": 9.62, "b": 10.866, "c": 5.086, "beta": 122.14}, "sites": [["Zn", "4b", 0, 0.1571, 0], ["Zn", "4b", 0.0781, 0.3427, 0.5786], ["H", "2a", 0.223, 0, 0.2038], ["H", "2a", 0.4376, 0, 0.1827], ["Si", "4b", 0.2877, 0.3567, 0.2787], ["O", "2a", 0.1045, 0, 0.0649], ["O", "2a", 0.4662, 0, 0.3955], ["O", "2a", 0.7923, 0, 0.1896], ["O", "4b", 0.1183, 0.3012, 0.986], ["O", "4b", 0.2884, 0.3415, 0.5964], ["O", "4b", 0.4475, 0.292, 0.3087]], "relaxed_in": "r²SCAN", "starting_structure": "a calculated one from the Materials Project"}, "values": {"electron_mass_mₑ": 0.45, "electron_masses_by_direction_mₑ": {"along b": 0.44, "at 17° from c": 0.45, "at 17° from the normal to the bc plane": 0.47}, "electron_density_of_states_mass_mₑ": 0.45, "effective_density_of_conduction_states_at_300_K_per_cm3": 7.5e+18, "conduction_bottom_at": "Γ", "distance_to_the_next_conduction_band_eV": 3.44, "hole_mass_mₑ": 5.2, "hole_masses_by_direction_mₑ": {"along b": 3.1, "at 15° from a": 5.8, "at 15° from the normal to the ab plane": 12}, "hole_density_of_states_mass_mₑ": 12, "effective_density_of_valence_states_at_300_K_per_cm3": 1e+21, "valence_top_at": "near k = (0.24, 1, −0.35)", "distance_to_the_next_valence_band_eV": 0.0}, "ground_state": {"method": "r²SCAN", "program": "dft", "energy_above_hull_meV_per_atom": 18, "magnetic_order": "none"}, "run_times": {"this_property": ["r²SCAN single point with band energies, 5 runs (17 atoms, 45 k-points): from 12 s (bands at 84 k-points) to 56 s (bands at 262 k-points) on 16 vCPUs, summing to 2.3 min.", "r²SCAN single point with band energies (17 atoms, 45 k-points, bands at 1 k-point): 6 s on 4 vCPUs (AMD EPYC).", "BoltzTraP2, band interpolation and Boltzmann transport (17 atoms, 5 bands, 604 irreducible k-points): 8 s on 4 vCPUs (AMD EPYC).", "Together these used 38 vCPU-minutes."]}}